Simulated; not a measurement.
{"formula": "Li2SnVBr6", "space_group": "R3", "property": "band gap", "method": {"name": "HSE06, without phonons or spin–orbit coupling, but for the values that name the coupling", "program": "dft", "known_error": "In our tests on 44 magnetic insulators of 3d metals, HSE06 missed the measured gap, mostly an edge of absorption, by 0.7 eV on average, and was usually too wide."}, "notes": ["Whether the gap is direct is judged in the zone of the magnetic cell, which is twice as large as the crystal's primitive cell and folds its bands.", "Excitations within a partly filled d shell can absorb light far below this gap.", "That is with the moments along c, and is only an estimate, since a magnet's band edges may be other states in the two methods.", "The remaining notes are on the crystal's structure and ground state.", "r²SCAN+U+rVV10 can choose the wrong magnetic order, or give one to a crystal that really has none."], "values": {"band_gap_eV": 3.52, "gap_type": "direct", "least_direct_gap_eV": 3.52, "band_gap_with_spin_orbit_eV": 3.47, "sizes_of_the_largest_moments_within_atomic_spheres_μB": {"V": 2.59}}, "structure": {"cell": {"a": 6.876, "c": 18.978}, "sites": [["Li", "3a", 0, 0, 0], ["Li", "3a", 0, 0, 0.4902], ["Sn", "3a", 0, 0, 0.1879], ["V", "3a", 0, 0, 0.6797], ["Br", "9b", 0.0008, 0.3328, 0.7523], ["Br", "9b", 0.0145, 0.6305, 0.2596]], "relaxed_in": "r²SCAN+U+rVV10 (U = 1 eV on V)", "starting_structure": "a calculated one from the Alexandria database"}, "ground_state": {"method": "r²SCAN+U+rVV10", "program": "dft", "energy_above_hull_meV_per_atom": 50, "band_gap_eV": 2.75, "band_gap_with_spin_orbit_eV": 2.69, "magnetic_order": "antiferromagnetic"}, "notes_on_the_results": {"notes": ["The gap with spin–orbit coupling is HSE06's, less the 0.05 eV that the coupling takes from the gap in r²SCAN+U+rVV10 on this structure."]}, "run_times": {"this_property": ["HSE06 single point with band energies (20 atoms, 16 k-points, bands at 2 k-points, spin-polarised): 34 s on 16 vCPUs (AMD EPYC)."]}}